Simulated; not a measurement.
{"formula": "NaBi", "space_group": "P4/mmm", "property": "orbital make-up of the electronic states", "method": {"name": "r²SCAN+rVV10, with Löwdin's projections of the states", "program": "our DFT code", "known_error": "In our tests on 61 crystals, our DFT code and VASP agreed within 0.05 eV on a centre and 1 point on a share nine times in ten, but another choice of orbitals often changes a share by 10 to 60% of itself, and typically moves a centre by 0.1 eV, or by 0.3 for an early metal's d and 0.7 for a metal's p."}, "notes": ["Our DFT code projects the states on free atoms' orbitals, made orthogonal by Löwdin's method, and our own script averages over energy, so counts and shares are approximate.", "A shell's centre is the mean energy of the middle 80% of its filled states, over all its element's atoms, and its marks are the means around their 10% and 90% points. Its count includes its share of the bonds, so a formally empty shell has one too.", "Energies are from the Fermi level, and states are counted down to −17 eV. A shell may have gaps between its marks, so its centre is a mean and needn't be a level. Weight in a distant band can pull a mark far out, and the centre too.", "Densities of states are of both spins, and are converged to about 5%, except beside narrow peaks and in dips. Those at the Fermi level are averaged over about 0.1 eV, so beside a steep edge they take in its tail.", "The rest of the states lies in shells that aren't named, such as most elements' outer s, or in no orbital, as between the atoms. Most metals' empty p shells aren't projected on, so their neighbours' counts and shares take in part of that weight.", "These states are calculated without spin–orbit coupling, which would split Bi 6p."], "caution": "The crystal's structure or ground state is in some doubt; see the notes after the results.", "values": {"filled_shells": {"Bi 6s": {"electrons_per_atom": 1.9, "centre_eV": -10.6, "lower_mark_eV": -11.9, "upper_mark_eV": -7.3}, "Bi 6p": {"electrons_per_atom": 3.7, "centre_eV": -2.12, "lower_mark_eV": -4.3, "upper_mark_eV": -0.5}}, "states_at_the_fermi_level_per_eV_per_atom": 0.32, "mean_states_per_eV_per_atom_in_ranges_from_the_fermi_level": {"−1.5 to 0 eV": 0.45, "−0.3 to 0 eV": 0.36, "0 to 0.3 eV": 0.3, "0 to 1.5 eV": 0.26}, "shares_at_the_fermi_level_percent": {"Bi 6p": 91, "Bi 6s": 5, "the rest": 5}, "states_at_the_fermi_level_per_eV_per_atom_of_its_element": {"Bi 6s": 0.031, "Bi 6p": 0.59}}, "structure": {"cell": {"a": 3.388, "c": 4.833}, "sites": [["Na", "1a", 0, 0, 0], ["Bi", "1d", 0.5, 0.5, 0.5]], "relaxed_in": "r²SCAN+rVV10", "starting_structure": "a calculated one from the Materials Project"}, "ground_state": {"method": "r²SCAN+rVV10", "program": "our DFT code", "energy_above_hull_meV_per_atom": 0, "magnetic_order": "none"}, "notes_on_the_results": {"notes": ["Within 1.5 eV of the Fermi level the density of states, per eV and atom and averaged over about 0.1 eV, is highest (0.53) at the lower end of that range. Within 1.5 eV of the Fermi level it is lowest (0.20) at the upper end of that range.", "The remaining notes are on the crystal's structure and ground state.", "Learned potentials relaxed some other structures of this formula and put them higher, and DFT didn't calculate them, so one may still be lower."]}, "run_times": {"this_property": ["Our DFT code, r²SCAN+rVV10 single point with density of states (2 atoms, 968 k-points, 5,054-point k-mesh for the density of states): 13 s on 4 vCPUs (AMD EPYC)."]}}